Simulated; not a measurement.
{"formula": "CaIrAl6", "space_group": "P4/mmm", "property": "electric field gradients and quadrupole couplings", "method": {"name": "r²SCAN", "program": "dft", "known_error": "These runs use's own PAW data, which differ from the ground state's."}, "notes": ["The gradients are for atoms at rest. Vzz is the tensor's principal value of largest size. A coupling is the size of eQVzz/h, for the isotope's tabulated quadrupole moment Q (Stone, IAEA, INDC(NDS)-0833, 2021). A site's number counts its element's sites in the structure's order.", "Spin–orbit coupling is left out, which can move the gradients at and beside Ir. In our tests it moved some heavy elements' by next to nothing, and Bi's in Bi₂Se₃ by over half."], "caution": "Some of these results are doubtful; see the notes after them.", "structure": {"cell": {"a": 4.216, "c": 8.663}, "sites": [["Ca", "1a", 0, 0, 0], ["Ir", "1b", 0, 0, 0.5], ["Al", "2h", 0.5, 0.5, 0.146], ["Al", "4i", 0, 0.5, 0.3397]], "relaxed_in": "r²SCAN", "starting_structure": "a calculated one from the Alexandria database"}, "values": {"sites": {"Ca": {"Vzz_1e21_V_per_m2": 2.3, "asymmetry": 0.0, "isotope": "43Ca", "quadrupole_coupling_size_MHz": 2.26, "highest_NQR_line_MHz": 0.485}, "Ir": {"Vzz_1e21_V_per_m2": 6.44, "asymmetry": 0.0, "Vzz_axis": "along c", "isotope": "191Ir", "quadrupole_coupling_size_MHz": 127, "highest_NQR_line_MHz": 63.6}, "Al1": {"Vzz_1e21_V_per_m2": -1.32, "asymmetry": 0.0, "isotope": "27Al", "quadrupole_coupling_size_MHz": 4.67, "highest_NQR_line_MHz": 1.4}, "Al2": {"Vzz_1e21_V_per_m2": 2.29, "asymmetry": 0.54, "isotope": "27Al", "quadrupole_coupling_size_MHz": 8.13, "highest_NQR_line_MHz": 2.32}}}, "ground_state": {"method": "r²SCAN", "program": "dft", "energy_above_hull_meV_per_atom": 72, "magnetic_order": "none"}, "notes_on_the_results": {"notes": ["At Ir, a coarser mesh of k-points changes the gradient by 13%.", "By Löwdin's projections in the DFT code, Ir's d orbitals hold 8.33 electrons, and dxy + dx²−y² − (dxz + dyz)/2 − dz² is −0.02, with z along the axis of Vzz. These counts move charge from anions to cations, so they compare only between sites with like neighbours, and to about 0.03 electron. A positive imbalance makes Vzz more positive, but uneven p orbitals, which aren't counted, often outweigh it.", "The gradient at Ir is less sure than the known error says.", "At Ca, Al1 and Al2, a coarser mesh of k-points may change the gradient by up to a quarter, or by 0.04 × 10²¹ V/m² where it is small."]}, "run_times": {"this_property": ["r²SCAN single point with electric field gradients (8 atoms, 2,560 k-points): 25 s on 4 vCPUs (Intel Xeon).", "r²SCAN single point with electric field gradients on a coarser k-mesh as a check (8 atoms, 1,210 k-points): 17 s on 4 vCPUs (Intel Xeon).", "r²SCAN single point (8 atoms, 576 k-points): 6 s on 4 vCPUs (AMD EPYC).", "Together these used 3.2 vCPU-minutes."]}}